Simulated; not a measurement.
{"formula": "BN", "space_group": "F-43m", "property": "a dopant's or impurity's charge states, levels and formation energy", "of": {"defect": "Be on B's site"}, "series": ["Guests on B's site in BN (F-43m)", "Be on B's site in different crystals"], "results": {"r²SCAN": {"method": {"name": "r²SCAN supercell at one k-point, searched from several starting structures in PBEsol, corrected for its size, and set against HSE06's band edges, with the energies of the states that are stable or nearly so from a larger supercell of 280 atoms", "program": "VASP 6.6.1 for the supercells and the alignment of the band edges, and our DFT code for the host's permittivities, gap in HSE06 and competing phases, with our own scripts for the search, the relaxations and the size correction", "known_error": "As it's run here, 23 levels of single acceptors were 0.20 eV from measured ones on average, or 48% of their mean depth, and mostly too deep. It gave no value for 1 more, which may be the harder ones. The tests of the method as it's run here weren't blind: the calculation, and our rules for which values count, were refined after results on those cases had been seen, though nothing was fitted to them. With earlier builds and no larger supercell, a blind test missed our pass mark on 15 acceptors, whose depths were 0.20 eV from measured ones on average (75% of the mean depth), and mostly too large. Localised holes have come out as much as 0.8 eV too deep, which for Zn in Ga₂O₃ was 108% of the measured depth. Formation energies were checked only for 8 interstitial 3d metals in Si, and were 0.43 eV (16%) from measured ones on average, and mostly too low.", "formation_energies": "They are VASP's, all lowered by 0.03 eV, which is our DFT code's difference from it on single points at a charge of −1, each with its own elements. That is because VASP's PAW files here are lighter."}, "values": {"host_band_gap_in_HSE06_eV": 5.79, "stable_charges": [0, -1], "further_charges_may_be_stable": true, "transition_levels": [{"charges": "0/-1", "rests_on": "the carrier's orbital in the distorted cell without it, which avoids self-interaction", "above_valence_band_eV": 0.62, "below_conduction_band_eV": 5.17}], "formation_energy_with_fermi_level_at_valence_band_top_eV": {"0": 2.5, "-1": 3.12}, "formation_energy_with_fermi_level_in_mid_gap_eV": 0.23, "growth_for_these_energies": {"favours_the_defect": "most", "chemical_potentials_from_elements_at_0_K_eV": {"Be": -1.33, "B": -1.6}, "in_equilibrium_with": ["N₂ gas at 1000 K and 1 bar", "solid Be₃N₂ from the Materials Project"]}, "unpaired_electrons": {"0": 1, "-1": 0}}, "bader_charges": {"method": "Bader's partition of r²SCAN's density in our DFT code, on VASP's structures and spins, in units of e. They are usually much smaller than formal charges.", "by_the_cell's_charge": {"−1": {"guest": 1.7, "atom_that_it_replaces": 2.26, "nearest_neighbours": [{"element": "N", "count": 4, "mean_charge": -2.33, "in_the_perfect_crystal": -2.26}]}}}, "second_code": {"method": "Our DFT code repeated the stable states in r²SCAN as single points on VASP's structures and spins, with its own PAW files and its own energies of the elements. It then searched each for a lower electronic state, with the spin free and the atoms held. The structures, the band edges, any change in a larger supercell and any hydrogen-like estimate are taken from the first calculation, so those aren't checked. For a localised carrier only the closed shell at its structure was repeated, since its energy is taken from that.", "levels_above_valence_band": {"(0/−1)": {"VASP_eV": 0.62, "dft_eV": 0.61, "difference_as_percent_of_the_gap": -0.2}}, "formation_energy_from_the_elements_in_mid_gap": {"VASP_eV": 0.53, "dft_eV": 0.49, "difference_as_percent": -6.5}, "search_by_charge": {"−1": "It found no state more than 0.05 eV lower."}}}, "HSE06": {"method": {"name": "HSE06 supercell at one k-point, with the atoms relaxed from where r²SCAN left them after a search in PBEsol, and corrected for its size, with r²SCAN's changes of energy in a larger supercell of 280 atoms", "program": "Our DFT code, after the semilocal runs in VASP 6.6.1, with our own scripts for the search, the relaxations and the size correction", "known_error": "As it's run here, 22 levels of single acceptors were 0.12 eV from measured ones on average, or 29% of their mean depth. It gave no value for 2 more, which may be the harder ones. The tests of the method as it's run here weren't blind: the calculation, and our rules for which values count, were refined after results on those cases had been seen, though nothing was fitted to them. It usually binds a localised hole less deeply than the study in r²SCAN does."}, "values": {"host_band_gap_eV": 5.79, "stable_charges": [0, -1], "further_charges_may_be_stable": true, "transition_levels": [{"charges": "0/-1", "above_valence_band_eV": 0.47, "below_conduction_band_eV": 5.32, "doubt": "One of its states may have a widely spread carrier, so it is less sure"}]}}, "DD-RSH-CAM": {"method": {"name": "DD-RSH-CAM supercell at one k-point, with the atoms relaxed from where r²SCAN left them after a search in PBEsol, and from its own state with a further hole, and corrected for its size, with r²SCAN's changes of energy in a larger supercell of 280 atoms", "program": "Our DFT code, after the semilocal runs in VASP 6.6.1, with our own scripts for the search, the relaxations and the size correction", "known_error": "We count that as a miss. It gave no value for 4 more, which may be the harder ones. The tests of the method as it's run here weren't blind: the calculation, and our rules for which values count, were refined after results on those cases had been seen, though nothing was fitted to them. Localised holes have come out over 1 eV too deep, which for Li in MgO is over 150% of the measured depth."}, "values": {"host_band_gap_eV": 6.54, "stable_charges": [0, -1], "further_charges_may_be_stable": true, "transition_levels": [{"charges": "0/-1", "above_valence_band_eV": 0.61, "below_conduction_band_eV": 5.94}]}}}, "formation_energy_from_the_elements_in_mid_gap": {"about": "The guest comes from its element at 0 K, and any atom that it replaces returns to its own, so no compound limits their chemical potentials. The Fermi level is in the middle of HSE06's gap, and each method has its own lowest charge there. The elements have r²SCAN's structures and magnetic orders in each method, but for weak moments and moves worth under 0.05 eV, and any change that r²SCAN found in a larger supercell is added in each, unless the notes on HSE06 say otherwise. Unless it's noted otherwise, the r²SCAN and rev-vdW-DF2 values are VASP's, shifted by our DFT code's difference from it on single points in r²SCAN. The HSE06 value comes from the same code and supercells as its levels, with no dispersion forces. The rev-vdW-DF2 value comes from single points in VASP on r²SCAN's structures and spins, at each charge within 0.5 eV of the lowest in r²SCAN. HSE06's and rev-vdW-DF2's formation energies haven't been checked against measurements.", "r²SCAN": {"program": "VASP, shifted towards our DFT code", "charge": -1, "energy_eV": 0.49}, "HSE06": {"program": "our DFT code", "charge": -1, "energy_eV": 0.49, "by_charge_with_fermi_level_at_valence_band_top_eV": {"0": 2.91, "−1": 3.38}}, "rev-vdW-DF2": {"program": "VASP, shifted towards our DFT code", "charge": -1, "energy_eV": 0.49}, "agreement": {"on_the_sign": "they agree", "spread_eV": 0.0, "spread_as_percent_of_the_mean_size": 0}}, "explaining_quantities": {"about": "These are for the first supercell, and the charges that came out stable, except those whose energy is only an estimate. Each functional relaxes from the last one's structure, and stops once it's predicted to gain under 8 meV more (16 in r²SCAN, after its first step), so distances may be a few hundredths of an Å off its own minimum, or still the last one's. One k-point can split bonds that should be equal, by as much as 6% for a soft centre in a narrow gap, and so a splitting of that size doesn't show a real distortion. A guest's move off its site may be false too. Orbitals are Kohn–Sham ones at the supercell's one k-point, which misses the band edges, and count from that functional's own valence-band top with no correction for the cell's charge, so they aren't transition levels. The nearest atoms needn't all be bonded.", "host_band_edges_on_r²SCAN's_structure_with_the_mean_potentials_aligned": {"r²SCAN": {"valence_band_top_eV": 0.0, "conduction_band_bottom_eV": 4.98}, "HSE06": {"valence_band_top_eV": -0.7, "conduction_band_bottom_eV": 5.09}}, "host_static_permittivity_in_r²SCAN_principal_values": [6.9, 6.9, 6.9], "r²SCAN": {"moments_and_shares": "within VASP's atomic spheres", "nearest_atoms_of_the_replaced_atom_Å": {"N": [1.56, 1.56, 1.56, 1.56]}, "by_charge": {"0": {"nearest_atoms_Å": {"N": [1.6, 1.6, 1.61, 1.87]}, "guest_off_its_site_Å": 0.15, "largest_move_of_a_host_atom_Å": 0.16, "percent_of_the_trapped_carrier_on_the_guest": 6}, "-1": {"no_atom_moved_in_this_functional": true, "nearest_atoms_Å": {"N": [1.65, 1.65, 1.65, 1.65]}, "guest_off_its_site_Å": 0.0, "largest_move_of_a_host_atom_Å": 0.09, "the_cell's_moment_μB": 0, "highest_filled_orbital": {"eV": 0.1, "percent_on_the_guest": 2}, "lowest_empty_orbital": {"eV": 5.83, "percent_on_the_guest": 0}}}}, "HSE06": {"moments_and_shares": "Hirshfeld's and Voronoi's, in our DFT code", "nearest_atoms_of_the_replaced_atom_Å": {"N": [1.56, 1.56, 1.56, 1.56]}, "by_charge": {"0": {"nearest_atoms_Å": {"N": [1.63, 1.63, 1.66, 1.69]}, "guest_off_its_site_Å": 0.03, "largest_move_of_a_host_atom_Å": 0.1, "the_cell's_moment_μB": 1, "moment_on_the_guest_μB": 0.01, "highest_filled_orbital": {"eV": -0.02, "percent_on_the_guest": 1}, "lowest_empty_orbital": {"eV": 0.47, "percent_on_the_guest": 2}}, "-1": {"nearest_atoms_Å": {"N": [1.65, 1.65, 1.65, 1.65]}, "guest_off_its_site_Å": 0.0, "largest_move_of_a_host_atom_Å": 0.09, "the_cell's_moment_μB": 0, "highest_filled_orbital": {"eV": 0.05, "percent_on_the_guest": 2}, "lowest_empty_orbital": {"eV": 6.66, "percent_on_the_guest": 1}}}}, "DD-RSH-CAM": {"moments_and_shares": "Hirshfeld's and Voronoi's, in our DFT code", "nearest_atoms_of_the_replaced_atom_Å": {"N": [1.56, 1.56, 1.56, 1.56]}, "by_charge": {"0": {"nearest_atoms_Å": {"N": [1.61, 1.61, 1.62, 1.84]}, "guest_off_its_site_Å": 0.12, "largest_move_of_a_host_atom_Å": 0.16, "the_cell's_moment_μB": 1, "moment_on_the_guest_μB": 0.03, "highest_filled_orbital": {"eV": -0.12, "percent_on_the_guest": 0}, "lowest_empty_orbital": {"eV": 1.49, "percent_on_the_guest": 6}}, "-1": {"nearest_atoms_Å": {"N": [1.64, 1.65, 1.65, 1.65]}, "guest_off_its_site_Å": 0.0, "largest_move_of_a_host_atom_Å": 0.09, "the_cell's_moment_μB": 0, "highest_filled_orbital": {"eV": 0.03, "percent_on_the_guest": 2}, "lowest_empty_orbital": {"eV": 7.44, "percent_on_the_guest": 1}}}}}, "structure": {"host": {"relaxed_in": "r²SCAN", "relaxed_by": "our DFT code", "cell": {"a": 3.61}, "sites": [["B", "4a", 0, 0, 0], ["N", "4c", 0.25, 0.25, 0.25]], "starting_structure": "a measured one from the Crystallography Open Database"}, "defect_in_r²SCAN": {"supercell_vectors_Å": [[-7.219, 0.0, 7.219], [0.0, 7.219, 7.219], [-7.219, 7.219, 0.0]], "the_16_nearest_atoms_from_the_guest_by_charge_Å": {"0": [["N", 1.05, -0.86, -0.85], ["N", -0.86, 1.05, -0.85], ["N", -0.86, -0.85, 1.06], ["N", 1.07, 1.08, 1.08], ["B", 0.1, -1.72, -1.72], ["B", -1.72, 0.1, -1.72], ["B", -1.72, -1.72, 0.1], ["B", 1.89, 0.07, -1.72], ["B", 1.89, -1.73, 0.08], ["B", 0.07, 1.89, -1.72], ["B", -1.73, 1.89, 0.08], ["B", 0.07, -1.73, 1.9], ["B", -1.73, 0.07, 1.9], ["B", 1.89, 1.89, 0.06], ["B", 1.9, 0.06, 1.91], ["B", 0.06, 1.9, 1.91]], "-1": [["N", 0.95, 0.95, 0.95], ["N", -0.95, -0.95, 0.95], ["N", 0.95, -0.95, -0.95], ["N", -0.95, 0.95, -0.95], ["B", -1.8, -0.02, 1.8], ["B", -0.02, -1.8, 1.8], ["B", 0.02, 1.8, 1.8], ["B", -1.8, 1.8, -0.02], ["B", 1.8, -1.8, -0.02], ["B", 1.8, 0.02, 1.8], ["B", -1.8, -1.8, 0.01], ["B", 1.8, -0.02, -1.8], ["B", 1.8, 1.8, 0.02], ["B", 0.02, -1.8, -1.81], ["B", -1.8, 0.02, -1.81], ["B", -0.02, 1.8, -1.8]]}}}, "notes": {"on all the methods": ["Charges from +1 to −1 were calculated, in a supercell of 128 atoms whose images lie 10.2 Å apart. There, at one mean-value k-point, away from Γ, VASP relaxed 17 defect structures with PBEsol, and then, with r²SCAN, the best at each charge that the defect held. A relaxation stops, often at its first step in the second functional, once it is predicted to gain under 4 meV more in the first or 8 meV in the second (16 after its first step), and that gain is counted. One that runs out of steps may have up to 50 meV left. The size correction (after Kumagai and Oba) uses a static permittivity of 6.9. Of the structures in PBEsol, 8 began from random distortions, at charges of 0 and −1. Where PBEsol left other forms near the best there, the lowest few were relaxed in r²SCAN too. That stage found no clearly lower state that is counted.", "Only the nearest neighbours are listed, so longer bonds may be left out.", "Every value leaves out spin–orbit coupling, which in r²SCAN hardly changes the host's gap.", "The host was relaxed with its symmetry kept. On a coarser k-mesh that both codes took, VASP's gap with the supercell's PAW files differs from our DFT code's in HSE06 by −0.008 eV (−0.1%), and in DD-RSH-CAM by −0.005 eV (−0.1%).", "DD-RSH-CAM's share of exact exchange comes from the electronic permittivity in r²SCAN, and wasn't made self-consistent. Fitted to the screening in the random-phase approximation on r²SCAN's bands, its inverse range is 1.65 Å⁻¹.", "The search can still miss a lower structure. In 91 settled defects of a random sample, twelve further random starting structures at each charge that they held lowered the least energy at some Fermi level by over 0.1 eV in 11, in r²SCAN's first supercell. The median of those falls was 0.4 eV (17% of the gap), and the largest 1.9 eV. Counting unstable charges too, 27 of 424 states fell by over 0.1 eV. This record's values include no such further random structures.", "To scale any error here, 0.1 eV is 1.7% of this crystal's gap in HSE06. The tests and other runs of ours that the methods' notes cite mostly used earlier builds of the programs."], "on r²SCAN": ["Aligned by the mean electrostatic potential, HSE06's valence-band top lies 0.70 eV below r²SCAN's, and its conduction-band bottom 0.11 eV above r²SCAN's, whose gap is 4.98 eV with the supercell's settings. Unless it is said below, a deep level stays put while those edges move, so its depth changes by that edge's shift.", "With r²SCAN, VASP also relaxed the states that are stable or nearly so in a larger supercell, of 280 atoms whose images lie 13.0 Å apart, and corrected them likewise. That changed their energies by +0.03 eV at 0, +0.12 eV at 0 with the hole trapped and −0.04 eV at −1. The results include those changes, while the structures are the first cell's. Any other charge takes the change of the nearest one that was repeated without a trapped carrier. Counting from the valence-band top, the first cell alone gave (0/−1) at 0.78 eV. A still larger cell might move (0/−1) by up to as much again, either way.", "At the level (0/−1) the hole is localised on a single N (one with 3 B and 1 Be neighbours), though it is at the point of spreading. Its energy is taken from the orbital that it empties, in the distorted cell with that orbital filled, since r²SCAN would spread it out, and moves with the valence-band top from r²SCAN to HSE06. It isn't known whether the defect can turn positive, since no starting structure put a second hole into the first one's distortion.", "At a charge of −1, it has 4 N at 1.65 Å, where B had 4 N at 1.56 Å. At a charge of 0 the defect has the localised hole. 35% of its orbital is on one N, with 13% in all on two more N nearby. The first N's 3 bonds to B, of 1.52 Å, lengthen by 0.02 Å, and its bond to Be, of 1.65 Å, lengthens by 0.22 Å.", "The following capture's numbers are only for information, and aren't settled, since the carrier is loosely trapped, and in an earlier test in GaN such a one's emission came out 0.8 eV too low, or 23% of its gap. At a charge of 0 the defect can capture an electron from the conduction-band bottom, which frees 5.17 eV. Its luminescence isn't settled, since its relaxation energy depends too much on the supercell, so these numbers are only for information. The atoms then move, by 0.7 amu^½ Å in mass-weighted distance, and give 0.49 eV to phonons, so the emission peaks at 4.68 eV. That relaxation includes its change of −0.33 eV from the first supercell to the larger one in r²SCAN. Of the first supercell's 0.82 eV, 0.17 eV is the correction for the cell's size, mostly for the ions' polarisation beyond it. The motion and its forces are only those within the cell. By the forces that set off that motion, the phonons' mean energy is 118 meV, and so the Huang–Rhys factor is 4.2. That makes the band 0.57 eV wide at half its height in the cold, and 0.57 eV at 300 K. The two states' parabolas cross 11.1 eV up, which is the classical barrier to capture without light. Any error in HSE06's gap passes into these energies.", "N₂ is taken as no richer than at 1000 K and 1 bar, and all else is at 0 K. With the Fermi level less than 2.67 eV below the conduction-band bottom its energy is below zero, so it would form until it had pushed the Fermi level back.", "In GaN, two holes that spread as far over their neighbours as this one still came out about 0.2 eV too deep, or 6% of its gap, in the larger supercell. HSE06 often makes so wide a gap too narrow, by a few tenths of an eV or, in the widest, by over 2 eV, so levels may lie further from one edge or both than is given, and one just inside the true gap may be missed. The edges' error also passes into the formation energies of charged states, and of those with a shallow or localised carrier.", "The chemical potentials rest on energies at 0 K in r²SCAN, by our DFT code, of the elements, the host and any competing phases, each relaxed within its symmetry and searched for lower magnetic states in small cells. Those phases were picked from lists of known and predicted crystals by earlier calculations and learned potentials' estimates, so one may have been missed. Unmeasured cells that seem to be only the host with a little of the guest weren't counted."], "on HSE06": ["Our DFT code then relaxed the perfect cell and four of the defect's structures in HSE06, on the same lattice. The perfect cell's atoms hardly moved. The valence-band top is the perfect cell's highest level, moved by HSE06's step from its k-point to the true top, and the gap of 5.8 eV is HSE06's by our DFT code.", "At each structure's end our DFT code searched for a lower electronic state, with the net spin free. The atoms were held in that search, so it can miss a state that is lower only once they have moved. For the states that count it found none more than 0.03 eV lower.", "With r²SCAN, VASP also relaxed the states that are stable or nearly so in a larger supercell, of 280 atoms whose images lie 13.0 Å apart, and corrected them likewise. That changed their energies by +0.12 eV at 0 and −0.04 eV at −1. HSE06 wasn't run in that cell, and its energies at those charges are given the same changes. A still larger cell might move a level by up to as much again, either way. Any other charge takes the change of the nearest one that was repeated without a trapped carrier. Where its own hole is spread and not trapped, that state takes the change of the one without it.", "As the Fermi level rises through the gap, the defect's charge goes from 0 to −1. (0/−1) lies 0.47 eV above the valence-band top and 5.32 eV below the conduction-band bottom. No positive state was found to be stable in the gap (but no starting structure put a second hole into the first one's distortion).", "Counting from the valence-band top, the study from r²SCAN's energies, in the same gap, has (0/−1) at 0.62 eV. That study's energy at a charge of 0 isn't plain r²SCAN's, whose self-interaction tends to spread a carrier. The trapped hole's energy is taken from its orbital, as calculated in the same structure without that carrier.", "At a charge of −1, it has 4 N at 1.65 Å, where B had 4 N at 1.56 Å. At a charge of 0, with one unpaired electron, it has 4 N at 1.63 to 1.69 Å, where B had 4 N at 1.56 Å.", "The defect's own relaxation in HSE06 gained 0.13 eV at 0 and 0.00 eV at −1. At a charge of 0 a carrier has a wide orbital, which in so small a cell gains up to 0.17 eV too much by exchange with itself, so it may be bound that much less. With self-interaction taken out, the study in r²SCAN traps a hole 0.62 eV from the valence-band top, at a charge of 0. Methods can differ by half an eV or more on such a carrier, even on one structure.", "The following capture's numbers are only for information, and aren't settled, since a carrier has a wide orbital, which so small a cell confines. At a charge of 0 the defect can capture an electron from the conduction-band bottom, which frees 5.32 eV. The atoms then move, by 0.2 amu^½ Å in mass-weighted distance, and give 0.24 eV to phonons, so the emission peaks at 5.08 eV. Of that relaxation, 0.14 eV is the correction for the cell's size, mostly for the ions' polarisation beyond it. The motion and its forces are only those within the cell. By the forces that set off that motion, the phonons' mean energy is 134 meV, and so the Huang–Rhys factor is 1.8. That makes the band 0.42 eV wide at half its height in the cold, and 0.42 eV at 300 K. The two states' parabolas cross 27.4 eV up, which is the classical barrier to capture without light. Any error in HSE06's gap passes into these energies.", "These further numbers aren't settled. A state at a charge of +1 isn't counted, since a carrier is held only weakly or loosely, and a distortion that wasn't calculated might trap it. If it is counted, then by HSE06's own states, at +1, 0 and −1, the uncounted state at a charge of +1 misses being stable by 0.09 eV. The energy of so spread a hole depends on the cell. At its one k-point, the perfect crystal's highest filled level lies 0.15 eV below the valence-band top, and the hole gains up to 0.17 eV by exchange with itself.", "HSE06 often makes so wide a gap too narrow, by a few tenths of an eV or, in the widest, by over 2 eV, so levels may lie further from one edge or both than is given, and one just inside the true gap may be missed."], "on DD-RSH-CAM": ["Our DFT code then relaxed the perfect cell and five of the defect's structures in DD-RSH-CAM, on the same lattice. The perfect cell's atoms hardly moved. The valence-band top is the perfect cell's highest level, moved by DD-RSH-CAM's step from its k-point to the true top, and the gap of 6.5 eV is DD-RSH-CAM's by our DFT code. DD-RSH-CAM's share of exact exchange falls from 100% at short range to 22% at long range, which is the inverse of the crystal's electronic permittivity, and is half way between at 0.3 Å.", "At each structure's end our DFT code searched for a lower electronic state, with the net spin free. The atoms were held in that search, so it can miss a state that is lower only once they have moved. For the states that count it found none more than 0.03 eV lower.", "At a charge of +1 the defect was also relaxed from this hybrid's state at a charge of 0, with a further hole put on another N nearby, which gave no clearly lower state with that hole trapped.", "With r²SCAN, VASP also relaxed the states that are stable or nearly so in a larger supercell, of 280 atoms whose images lie 13.0 Å apart, and corrected them likewise. That changed their energies by +0.12 eV at 0 and −0.04 eV at −1. DD-RSH-CAM wasn't run in that cell, and its energies at those charges are given the same changes. A still larger cell might move a level by up to as much again, either way. Any other charge takes the change of the nearest one that was repeated without a trapped carrier. Where its own hole is spread and not trapped, that state takes the change of the one without it.", "No positive state was found to be stable in the gap.", "Counting from the valence-band top, the study from r²SCAN's energies, in HSE06's gap of 5.8 eV, has (0/−1) at 0.62 eV. That puts (0/−1) 5.17 eV below HSE06's conduction-band bottom. That study's energy at a charge of 0 isn't plain r²SCAN's, whose self-interaction tends to spread a carrier. The trapped hole's energy is taken from its orbital, as calculated in the same structure without that carrier.", "At a charge of −1, it has 4 N at 1.65 Å, where B had 4 N at 1.56 Å. At a charge of 0, with one unpaired electron and 37% of the atoms' spin on one N, it has 4 N at 1.61 to 1.84 Å, where B had 4 N at 1.56 Å.", "The defect's own relaxation in DD-RSH-CAM gained 0.02 eV at 0 and 0.00 eV at −1. With self-interaction taken out, the study in r²SCAN traps a hole 0.62 eV from the valence-band top, at a charge of 0. Methods can differ by half an eV or more on such a carrier, even on one structure.", "Of that relaxation, 0.17 eV is the correction for the cell's size, mostly for the ions' polarisation beyond it. The motion and its forces are only those within the cell. That makes the band 0.66 eV wide at half its height in the cold, and 0.67 eV at 300 K. The two states' parabolas cross 10.8 eV up, which is the classical barrier to capture without light. Any error in DD-RSH-CAM's gap passes into these energies. Stiff modes rule the phonons' mean energy, so the Huang–Rhys factor is a lower bound. This hybrid's light, as it's calculated here, wasn't checked against measurement.", "These further numbers aren't settled. A state at a charge of +1 isn't counted, since a carrier is held only weakly or loosely, and a distortion that wasn't calculated might trap it. Another state at a charge of 0 isn't counted, since a carrier has a wide orbital, which in so small a cell gains too much by exchange with itself. If they are counted, then by DD-RSH-CAM's own states, at +1, 0 and −1, (+1/0) lies 0.17 eV above the valence-band top, and (0/−1) lies 0.77 eV above the valence-band top. The energy of so spread a hole depends on the cell. At its one k-point, the perfect crystal's highest filled level lies 0.16 eV below the valence-band top, and the hole gains up to 0.44 eV by exchange with itself.", "The search can miss holes that are trapped on separate anions, and the hybrid was given a further start for them only where its notes say so, on one choice of atoms. So a state with several holes may lie lower than any here, by some tenths of an eV or more, which would move or add levels on the valence band's side."]}, "run_times": ["HSE06 single point, with a search for lower states, in our DFT code (128 atoms): 215 s on 8 vCPUs (AMD EPYC).", "HSE06 relaxation, with a search for lower states, in our DFT code (128 atoms): 81 s on 8 vCPUs (AMD EPYC).", "HSE06 band edges of the host in our DFT code (2 atoms): 5 s on 16 vCPUs (AMD EPYC).", "HSE06 relaxation, with a search for lower states, in our DFT code, 4 runs (128 atoms): 15 to 30 s each on one H200.", "DD-RSH-CAM single point, with a search for lower states, in our DFT code (128 atoms): 271 s on 8 vCPUs (AMD EPYC).", "DD-RSH-CAM relaxation, with a search for lower states, in our DFT code, 2 runs (128 atoms): 178 to 1,610 s each on 8 vCPUs (AMD EPYC).", "DD-RSH-CAM band edges of the host in our DFT code (2 atoms): 8 s on 16 vCPUs (AMD EPYC).", "DD-RSH-CAM relaxation, with a search for lower states, in our DFT code, 4 runs (128 atoms): 24 to 32 s each on one H200.", "HSE06 single point, with a search for lower states, in our DFT code (128 atoms): 9 s on one H200.", "DD-RSH-CAM single point, with a search for lower states, in our DFT code (128 atoms): 17 s on one H200.", "HSE06 single point of a reference in our DFT code, 2 runs (2 to 12 atoms): 10 to 19 s each on 8 vCPUs (AMD EPYC).", "r²SCAN single point, with a search for lower states, in our DFT code, 3 runs (128 atoms): 38 to 44 s each on 8 vCPUs (AMD EPYC).", "r²SCAN single point of a reference in our DFT code, 2 runs (2 to 12 atoms): 2 to 3 s each on 8 vCPUs (AMD EPYC)."]}